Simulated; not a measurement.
{"formula": "Zr2TaRu5Si2", "space_group": "P4/mbm", "property": "optical response and colour of a metal", "method": {"name": "r²SCAN", "program": "dft", "known_error": "In our tests on 21 metals, its reflectance near 633 nm missed the measured one by 4 percentage points in the median, but by 19 to 28 in copper, TiN and AuAl₂, and in an earlier test by 38 in VN."}, "notes": ["The spectrum is that of independent particles, without local fields or spin–orbit coupling. The free electrons' damping isn't calculated, but taken as 0.1 eV. The transitions between bands are smeared by 0.1 eV, and their lifetimes, which would smooth peaks and dips, are left out.", "A reflectance is a flat surface's at normal incidence, and the colour is that of its mirror reflection in daylight. They and ε are means over polarisations. The film is free-standing and has that mean ε, and the sunlight is AM1.5G. The sphere is far smaller than the wavelength, and a value for a range is a mean over photon energy.", "The lowest plasmon is taken as the first energy at which ε₁ rises through zero with an ε₂ under 2, or under 5 if that zero is sharp. The strongest peak of energy loss can lie far higher. Over 8 eV ε₁ often grazes zero, so the plasmon can be many eV wide, and another zero could have counted. Its energy hasn't been tested against measurement."], "caution": "Some of these results are doubtful; see the notes after them.", "structure": {"cell": {"a": 9.71, "c": 3.272}, "sites": [["Zr", "4g", 0.1734, 0.6734, 0], ["Ta", "2a", 0, 0, 0], ["Ru", "2c", 0, 0.5, 0.5], ["Ru", "8j", 0.0701, 0.2088, 0.5], ["Si", "4g", 0.3757, 0.8757, 0]], "relaxed_in": "r²SCAN", "starting_structure": "a calculated one from the Alexandria database"}, "values": {"unscreened_plasma_energy_of_free_electrons_eV": 2.6, "least_unscreened_plasma_energy_over_polarisations_eV": 0.68, "polarisation_of_plasmon_and_onset": "along c", "lowest_plasmon_eV": 21.04, "interband_onset_eV": null, "reflectance_percent": {"450 nm": 54, "550 nm": 52, "633 nm": 52, "650 nm": 52}, "permittivity_at_633_nm": {"ε1": 20, "ε2": 23}, "interband_ε2": {"0.5 eV": 21, "0.75 eV": 14, "1 eV": 13, "1.25 eV": 17, "1.5 eV": 16, "2 eV": 23, "3 eV": 25, "5 eV": 16}, "colour_CIELAB": {"L*": 77, "a*": 0, "b*": -2, "C*": 2}, "sunlight_absorbed_by_an_opaque_piece_percent": 48, "daylight_through_a_10_nm_film_percent": 16, "width_of_hyperbolic_range_eV": 0.21, "absorption_of_a_small_sphere_in_water_um2_per_um3": {"400 to 700 nm": 7.2, "700 to 1350 nm": 2.8}, "mean_interband_ε2_from_800_to_2500_nm": 15}, "ground_state": {"method": "r²SCAN", "program": "dft", "energy_above_hull_meV_per_atom": 0, "magnetic_order": "none"}, "notes_on_the_results": {"notes": ["The free electrons' plasma energy is 2.60 eV (0.7 across c and 4.4 along c). The plasmon is given for light polarised along c, where the crystal conducts best. That polarisation's ε₁ first rises through zero at 0.83 eV, but with an ε₂ of 19 that is too damped to count as a plasmon. The lowest zero that is sharp, or has little loss, is the plasmon at 21.04 eV.", "Up to 8 eV, the mean ε₂ of the transitions between bands has a local peak of 28 at 2.8 eV. For light polarised along c, the ε₂ of the transitions between bands is already over 1 at 0.3 eV, the lowest energy that is looked at, so no onset is given. A clear window, in which it stays under 1 just above the plasmon, is looked for only where the plasmon lies under 5 eV.", "At 633 nm, depending on the polarisation, it reflects 53% across c and 49% along c, a contrast of 4 points.", "The absorption of a small sphere of it in water has no strong, clear peak between 0.5 and 5 eV, but rises to 34 μm² per μm³ by 5 eV. The sphere's plasmon needs ε₁ near −3.5 and a small ε₂.", "From 0.44 eV to 0.65 eV the crystal is hyperbolic: ε₁ is negative for one polarisation and positive for another, and in both larger in size than ε₂. The loss matters least at 0.56 eV, where ε is 22 + 16i across c and −40 + 30i along c. Its lower end is set by the positive ε₁, and just beyond it ε is 22 + 22i across c. Its upper end is set by the negative ε₁, and just beyond it ε is −18 + 20i along c.", "Its free electrons move almost only along one direction. Such a metal often opens a gap by a Peierls distortion, which needs a larger cell or less symmetry than the relaxation allows."]}, "run_times": {"this_property": ["r²SCAN single point with independent-particle optics (20 atoms, 224 k-points, 112-point k-mesh for the optics, 303 bands, k·p interpolation between the k-points): 5.9 min on 4 vCPUs (Intel Xeon)."]}}